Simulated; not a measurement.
{"formula": "CdAl2Te4", "space_group": "I-4", "property": "point defect", "of": {"defect": "Mg on Al's site", "site": ["Al", "2c", 0, 0.5, 0.25]}, "method": {"name": "r²SCAN+rVV10 supercell at one k-point, searched from several starting structures in PBEsol, corrected for its size, and set against HSE06's band edges", "program": "VASP 6.6.1, with our DFT code for the band edges and the permittivity, and pydefect 0.10.1 for the correction", "known_error": "Twenty-four acceptors' levels were 0.26 eV from measured ones on average, and mostly too deep, and localised holes were up to 0.8 eV too deep; formation energies were 0.5 eV off for Schottky and Frenkel pairs, nearly all in halides, and a like calculation of neutral oxygen vacancies was 0.8 eV off."}, "notes": ["The remaining notes are on the crystal's structure and ground state.", "The gap in r²SCAN+rVV10 is typically 20 to 30% too narrow, by our tests.", "With spin–orbit coupling a gap in r²SCAN+rVV10 is usually too narrow, so it needn't be nearer the real one than the gap without."], "caution": "Some of these results are doubtful; see the notes after them.", "structure": {"cell": {"a": 6.193, "c": 11.782}, "sites": [["Cd", "2a", 0, 0, 0], ["Al", "2b", 0, 0, 0.5], ["Al", "2c", 0, 0.5, 0.25], ["Te", "8g", 0.2261, 0.2455, 0.6378]], "relaxed_in": "r²SCAN+rVV10", "starting_structure": "a calculated one from the Materials Project"}, "values": {"host_band_gap_eV": 2.57, "stable_charges": [0, -1], "further_charges_may_be_stable": true, "transition_levels": [{"charges": "0/-1", "above_valence_band_eV": 0.43, "below_conduction_band_eV": 2.14, "kind": "hole localised at the defect"}], "formation_energy_with_fermi_level_at_valence_band_top_eV": {"0": 1.0, "-1": 1.43}, "formation_energy_with_fermi_level_in_mid_gap_eV": 0.14, "growth_for_these_energies": {"favours_the_defect": "most", "chemical_potentials_from_elements_at_0_K_eV": {"Mg": -1.97, "Al": -1.29}, "in_equilibrium_with": ["solid CdTe from the Materials Project", "solid MgTe from the Materials Project", "solid MgTe₂ from the Materials Project"]}, "unpaired_electrons": {"0": 1, "-1": 0}, "capture_of_a_carrier": {"charge_before": 0, "captures": "electron", "zero_phonon_line_eV": 2.14, "relaxation_energy_eV": 0.46, "mean_phonon_energy_meV": 18, "huang_rhys_factor": 26.1, "classical_barrier_to_nonradiative_capture_eV": 1.52, "emission_peak_if_radiative_eV": 1.68, "emission_width_at_300_K_eV": 0.37}}, "ground_state": {"method": "r²SCAN+rVV10", "program": "our DFT code", "energy_above_hull_meV_per_atom": 0, "magnetic_order": "none"}, "notes_on_the_results": {"notes": ["Charges from +1 to −1 were calculated, in a supercell of 56 atoms whose images lie 12.4 Å apart. There, at one mean-value k-point, away from Γ, VASP relaxed nine defect structures with PBEsol, and then, with r²SCAN+rVV10, the best at each charge that the defect held. A relaxation stops, often at its first step in the second functional, once it is predicted to gain under 4 meV more in the first or 8 meV in the second, and that gain is counted. One that runs out of steps may have up to 50 meV left. The size correction (after Kumagai and Oba) uses a static permittivity of 9.5 to 9.6 by axis. Of two sites it is on the one that is lowest at a charge of −1, by 0.06 eV in PBEsol. Its other charges were started only there, and on another site its levels may differ.", "Aligned by the mean electrostatic potential, HSE06's valence-band top lies 0.25 eV below r²SCAN+rVV10's, and its conduction-band bottom 0.12 eV above r²SCAN+rVV10's, whose gap is 2.20 eV with the supercell's settings. These values leave out spin–orbit coupling, which narrows the ground state's gap by 0.26 eV. Unless it is said below, a deep level stays put while those edges move, so its depth changes by that edge's shift.", "At the level (0/−1) the hole is localised on a pair of Te that were 4.84 Å apart. Its energy is taken from the orbital that it empties, in the distorted cell with that orbital filled, since r²SCAN would spread it out, and moves with the valence-band top from r²SCAN to HSE06. It isn't known whether the defect can turn positive, since no starting structure put a second hole into the first one's distortion.", "At a charge of −1, it has 4 Te at 2.77 Å, where Al had 4 Te at 2.63 Å. At a charge of 0 the defect has the localised hole. It is shared by two Te, which close from 4.84 to 4.18 Å and hold 37% of its orbital each.", "At a charge of 0 the defect can capture an electron from the conduction-band bottom, which frees 2.14 eV. The atoms then move, by 7.0 amu^½ Å in mass-weighted distance, and give 0.46 eV to phonons, so the emission peaks at 1.68 eV. Of that relaxation, 0.06 eV is the correction for the cell's size, mostly for the ions' polarisation beyond it. The motion and its forces are only those within the cell. By the forces that set off that motion, the phonons' mean energy is 18 meV, and so the Huang–Rhys factor is 26. That makes the band 0.21 eV wide at half its height in the cold, and 0.37 eV at 300 K. The two states' parabolas cross 1.5 eV up, which is the classical barrier to capture without light. Any error in HSE06's gap passes into these energies. Stiff modes rule the phonons' mean energy, so the Huang–Rhys factor is a lower bound. In our tests in GaN, this method's emission peaks were 0.15 to 0.9 eV too low.", "With the Fermi level less than 1.14 eV below the conduction-band bottom its energy is below zero, so it would form until it had pushed the Fermi level back.", "Only the nearest neighbours are listed, so longer bonds may be left out. HSE06 often makes so wide a gap too narrow, by a few tenths of an eV or, in the widest, by over 2 eV, so levels may lie further from one edge or both than is given, and one just inside the true gap may be missed. The edges' error also passes into the formation energies of charged states, and of those with a shallow or localised carrier."]}, "run_times": {"this_property": ["Our DFT code, r²SCAN single point, 2 runs (7 atoms): 9 s (4×4×4 k-mesh) and 17 s (200 k-points) on 4 vCPUs (AMD EPYC).", "Our DFT code, r²SCAN single point with band energies, 2 runs (7 atoms, 4×4×4 k-mesh): 11 s (bands at 26 k-points) and 18 s (bands at 62 k-points) on 4 vCPUs (AMD EPYC).", "Our DFT code, HSE06 single point with band energies (7 atoms, 4×4×4 k-mesh, bands at 2 k-points): 56 s on 16 vCPUs (AMD EPYC).", "Our DFT code, r²SCAN single point with band energies (7 atoms, 75 k-points, bands at 4 k-points): 9 s on 4 vCPUs (Intel Xeon 6975P-C).", "Our DFT code, r²SCAN DFPT Γ-point phonons, permittivity and Born charges with their ground state (7 atoms, 75 k-points, 7×7×7 k-mesh for the density and further k-points of its own for the field's response): 2.2 min on 4 vCPUs (AMD EPYC 9R45).", "pydefect, finite-size charge corrections, 14 runs: 2 to 3 s each on 4 vCPUs (Intel Xeon), summing to 33 s.", "Its runs, timed or not, include those on the perfect crystal, and any on an element, but not those behind its hull of competing phases."]}}